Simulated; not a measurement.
{"step": "Al(CH3)3* → Al(CH3)2* + CH3*", "covered_by": "Al*, 6 in the cell, or 5.6 a nm²", "face": "Rh(211)", "about": "Part of a network of reactions for the thermal atomic layer deposition of Rh on itself. The slab was cut from the crystal at rev-vdW-DF2's lattice (a = 3.811 Å), and is 8.4 Å thick, with its lowest 50% of atoms held. It has (111) terraces three atoms wide, between (100) steps. In rev-vdW-DF2's tests of this slab with Cl, CO and an adatom, a finer k-mesh than the energies' moved an energy of adsorption by up to 0.02 eV (1.3%), a wider cell (where the site was the same) by 0.006 eV (0.4%), and more held layers by 0.03 eV (1.7%), where the percentages are of those energies' mean size. The clean slab has no moment in rev-vdW-DF2, but r²SCAN+rVV10 has a magnetic state that is 2 meV an atom lower, which isn't used.", "method": "Plane-wave PAW DFT in our DFT code. rev-vdW-DF2 made the structures and vibrations, from starts that learned potentials proposed, and r²SCAN+rVV10, optB88-vdW and RPBE are single points on those structures. optB88-vdW is close kin to rev-vdW-DF2, so their agreement shows little. RPBE has no dispersion, so it binds large fragments too weakly, to the slab and to each other. A star marks what is adsorbed. Energies are electronic, with no zero-point energy unless they say so. PET-MAD ran with D3 dispersion. The slab is Rh72, with its lowest 36 atoms held, in a cell of 1.07 nm² by 25 Å, with a dipole correction. Its k-mesh is 2×2 shifted for structures and 3×3 for energies, which are extrapolated from a Gaussian smearing of 0.2 eV. Each energy had a search for lower electronic states. rev-vdW-DF2's also tested for a magnet, and the other methods have spin only where it found one. In a bond or a structure the slab's atoms are marked (s) and the layer's (l), and z is from the slab's highest atom under the layer alone. Atoms count as bonded within 1.22 times the sum of their covalent radii plus 0.1 Å, and hollows of different stacking aren't told apart. Wavenumbers are with the slab held still, so by the reduced mass the stretch of a bond to one of its atoms is too low, by up to about half where that atom is much the lighter. The layer is held still too, so the stretch of a heavy atom's bond to one of its light atoms can be several times too low. The layer serves as the surface. Its atoms stay near their places in the lowest arrangement found in which all touch the slab, and none of the slab's moves by over about 1.8 Å. Each energy is taken against that layer alone. Whatever the equation names is added to the whole layer. Whether such a layer would form, or last at a process's temperature, isn't tested here. Each reactant and product is at its lowest found, in a cell of its own with the whole layer.", "the_layer_alone_in_rev-vdW-DF2": {"copies_by_their_bonds": {"Al to 5 Rh": 6}, "contacts_of_bonding_length_between_copies": {"Al–Al": 6}}, "search": "The learned potential PET-MAD began 18 scans and 40 guesses with the bonds half made, and refined the lowest. DFT tried 2 of its lowest paths, and a lower one may exist. Moves between sites are taken to be faster than the step.", "known_errors": ["Against 15 barriers of small molecules on Ru, Rh, Ir and NiAl, derived from measurements (three are those of functionals that match molecular beams, one of them RPBE), the mean absolute error was 0.41 eV (46% of the mean size) in rev-vdW-DF2, 0.50 (55%) in r²SCAN+rVV10, 0.35 (39%) in optB88-vdW and 0.16 (18%) in RPBE. On average rev-vdW-DF2 put the 7 from the gas 0.56 eV (77%) too low, the 5 splittings on the surface 0.29 eV (31%) too low and the 3 recombinations 0.28 eV (22%) too high. In rev-vdW-DF2, 29 differences between them of over 0.2 eV (0.87 on average) were 58% off, and 86% had the right sign. So rev-vdW-DF2 missed our pass mark (0.2 eV and 25%, with differences under 50% off and 85% right in sign). RPBE met it. Trends between faces are barely tested. No measured case had a halogen, a precursor or a large ligand, or was on Mo or a silicide.", "In all 26 whole reactions that were checked against tabulated enthalpies (of metal halides, carbonyls and RuO₄), all four methods put the way from the gaseous precursor to the film too far uphill, by a mean 1.6 to 1.9 eV a molecule (47% to 57% of the mean size). Their spread doesn't show this error, and how it's shared among the steps is unknown.", "That check is of clean faces. Among spectators only two values were checked, water's binding among O on Ru and CO's barrier to burning among O on Rh (with 0.44 of a layer, against the measured 0.5), and the mean absolute error was 0.18 eV (20% of the mean size) in rev-vdW-DF2, 0.33 (37%) in r²SCAN+rVV10, 0.18 (21%) in optB88-vdW and 0.27 (30%) in RPBE. These are too few for a pass.", "A lower arrangement may exist. A fragment that is no step's reactant has seldom had such a start.", "Of 161 random states and tops on covered faces, a search twice as long from another seed found one lower by over 0.1 eV for 29 (18%), by 1.12 eV at most, and only a higher one for 25. It found one for 1 of the 2 that had none.", "In 14 random cases with no spin in the narrower cells, VASP's r²SCAN+rVV10 gave the saddles' heights over their two ends within 0.008 eV of this program's on average (1.0% of their mean size), and 0.04 eV at worst."], "outcome": "The top is a saddle that was converged on DFT's forces, with a negative curvature along its mode. DFT relaxations from its two sides gave the structures before and after it. Those could stop at 0.05 eV/Å, so either may be a shelf and no true minimum. The Al–C distance is already 2.83 Å in the minimum before this saddle, which is past what counts as a bond. ", "in_rev-vdW-DF2": {"apart": {"Al(CH3)3*": "Al to 1 Al and 2 Rh; C to 1 Rh (×2)"}, "along_the_path": {"before": {"eV_against_the_top_on_the_structures_mesh": -0.33, "parting_Al1–C10_Å": 2.83, "bonded": "Al to 3 Rh; C to 2 Rh (×2); H to 1 Rh (×2)"}, "top": {"eV_against_the_top_on_the_structures_mesh": 0.0, "parting_Al1–C10_Å": 3.77, "bonded": "Al to 1 Al and 3 Rh; C to 1 Rh; C to 2 Rh; H to 1 Rh"}, "after": {"eV_against_the_top_on_the_structures_mesh": -0.04, "parting_Al1–C10_Å": 4.07, "bonded": "Al to 2 Al and 3 Rh; C to 1 Rh; C to 2 Rh; H to 1 Rh"}}, "at_the_top": {"bonds_to_the_slab_Å": {"Al1–Rh(s)": [2.44, 2.44, 2.71], "Al1–Al(l)": [2.95], "C2–Rh(s)": [2.23], "C10–Rh(s)": [2.15, 2.38], "H11–Rh(s)": [1.97]}, "own_bonds_Å": {"Al1–C2": 2.27, "Al1–C6": 1.99, "C10–H11": 1.15}, "bader_charge_e": 0.63, "bader_charges_e": {"Al1": 1.98, "C2": -0.4, "C6": -0.7, "C10": -0.24}, "work_function_eV": {"the_layer_alone": 4.76, "with_it": 4.34}, "wavenumbers_cm-1": "47i 75 101 111 121 153 173 177 226 246 288 295 383 393 599 602 637 642 656 676 728 1172 1212 1220 1258 1368 1384 1393 1395 1438 2461 2847 2911 2941 2944 2980 2996 3008 3017", "structure_Å": "Al1 0.00 0.00 1.50; C2 0.20 2.08 2.39; H3 -0.16 3.11 2.44; H4 -0.67 1.53 2.80; H5 1.03 1.96 3.10; C6 0.02 -0.94 3.26; H7 0.12 -2.03 3.19; H8 -0.89 -0.73 3.85; H9 0.88 -0.57 3.84; C10 3.55 -1.22 1.83; H11 4.46 -1.91 1.91; H12 2.69 -1.88 2.01; H13 3.69 -0.51 2.66; Rh(s) 0.57 -0.86 -0.70; Rh(s) -1.52 0.85 -0.58; Rh(s) 0.92 1.89 0.28; Al(l) -0.89 -2.63 0.53; Rh(s) 3.04 0.03 0.16; Rh(s) 5.12 -1.62 0.08"}}, "notes": ["On the clean face's lowest proposed path DFT found no saddle, as it only falls towards the products, so there is no top to compare.", "Where a top lies below the reactants or the products, the barrier is only the rise to the higher of those."], "doubts": ["Some of these results are doubtful; see the notes after them."], "notes_on_the_results": {"doubts": ["Al(CH3)3* has a pose 0.68 eV lower in rev-vdW-DF2 that counts as broken, though its Al–C distance is only 2.82 Å, so its energy depends on where a bond is taken to end.", "In rev-vdW-DF2 1 of 2 starts of Al(CH3)3* didn't stay as they were. The lowest of those became Al(CH3)* + 2 CH3*, 0.68 eV below the given state, which may be short-lived.", "On PET-MAD 104 of 112 starts of Al(CH3)3* broke up, so it may split as it lands. Its state is only the lowest that stayed whole.", "In rev-vdW-DF2 3 of 5 starts of Al(CH3)3* on the clean face didn't stay as they were. The lowest of those became Al(CH3)* + 2 CH3*, 1.49 eV below the given state, which may be short-lived.", "On PET-MAD 56 of 112 starts of Al(CH3)3* on the clean face broke up, so it may split as it lands. Its state is only the lowest that stayed whole."]}, "run_times": ["a search for a fragment's layers with the learned potential PET-MAD (96 atoms): 2,856 s on 16 vCPUs (AMD EPYC).", "anneals by molecular dynamics, and relaxations with a learned potential, and not DFT (78 atoms): 86 s on one shared H100.", "relaxations with a learned potential, and not DFT (78 atoms): 1 s on one shared H100.", "rev-vdW-DF2 relaxation of a slab in our DFT code, 3 runs (78 atoms): 40 to 75 s each on 16 vCPUs (AMD EPYC).", "rev-vdW-DF2 single point on a slab in our DFT code, with a search for lower electronic states, 3 runs (78 to 91 atoms): 28 to 331 s each on 16 vCPUs (AMD EPYC).", "a search for a fragment's poses with the learned potential PET-MAD (91 atoms): 1,668 s on 16 vCPUs (AMD EPYC).", "a search for a step's saddles with the learned potential PET-MAD (91 atoms): 1,585 s on 16 vCPUs (AMD EPYC).", "rev-vdW-DF2 search for a saddle and its ends in our DFT code, with the learned potential PET-MAD choosing the steps, 3 runs (91 atoms): 640 to 6,593 s each on 16 vCPUs (AMD EPYC, Intel Xeon).", "r²SCAN+rVV10 single point on a slab in our DFT code, with a search for lower electronic states, 2 runs (78 to 91 atoms): 129 to 302 s each on 16 vCPUs (AMD EPYC, Intel Xeon).", "optB88-vdW single point on a slab in our DFT code, with a search for lower electronic states, 2 runs (78 to 91 atoms): 42 to 133 s each on 16 vCPUs (AMD EPYC, Intel Xeon).", "RPBE single point on a slab in our DFT code, with a search for lower electronic states, 2 runs (78 to 91 atoms): 39 to 50 s each on 16 vCPUs (AMD EPYC).", "rev-vdW-DF2 force constants of an adsorbate by finite differences in our DFT code, 3 runs (91 atoms): 615 to 1,230 s each on 16 vCPUs (AMD EPYC, Intel Xeon)."]}